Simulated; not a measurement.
{"formula": "NdB4", "space_group": "P4/mbm", "property": "relaxed structure and ground state", "method": {"name": "r²SCANh", "program": "our DFT code", "in_general": "The crystal is relaxed with density functional theory in our DFT code, a plane-wave PAW code, using r²SCANh, a hybrid of r²SCAN with a tenth of exact exchange, with spin. DFT starts from a learned potential's guess (PET-MAD or PET-OMat) where that lies near the starting structure, and from the starting structure too where the guess goes far. A few collinear magnetic orders are tried wherever a moment survives, and the relaxation keeps the starting symmetry unless such an order lowers it. All this is at 0 K, for perfectly ordered crystals, without zero-point energy, spin–orbit coupling, a Hubbard U or long-range dispersion forces. Here r²SCAN relaxes each crystal first and searches its magnetic orders. r²SCANh then relaxes it again on a coarser k-mesh, and its energy is corrected to the usual mesh by the change that r²SCAN shows between the two. That leaves an error of about 2 meV per atom in an insulator, and up to 20 in a metal. Where both functionals give a crystal no moments and a gap of over 0.15 eV, and r²SCAN shows that the coarser mesh displaces its structure, that is corrected in the same way.", "caveats": ["Holding 4f in the core can leave false steps in formation energy against La and Lu, which keep it in the valence. We haven't measured them in r²SCANh. A frozen 4f shell overstates the lanthanides' contraction. In our r²SCAN tests against measured cells, insulators' volumes were typically 2% too large with Pr or Nd and 1 to 2% too small with Dy to Tm, against 0.5% too large with Y, La or Lu.", "Our PAW files hold the 4f electrons of Nd in the core, as those of a trivalent ion, so its 4f moments and levels are left out unless a method treats that shell by name."]}, "notes": ["Nd is calculated as trivalent, with its 4f electrons held in the core, so their moment and levels are left out. Its PAW file is pslibrary's, regenerated by Quantum ESPRESSO 7.5's atomic code with an added f projector that was set by agreement with VASP.", "Holding 4f in the core can leave false steps in formation energy against La and Lu, which keep it in the valence. We haven't measured them in r²SCANh. A frozen 4f shell overstates the lanthanides' contraction. In our r²SCAN tests against measured cells, insulators' volumes were typically 2% too large with Pr or Nd and 1 to 2% too small with Dy to Tm, against 0.5% too large with Y, La or Lu.", "r²SCANh began from r²SCAN's result, and ran on a coarser k-mesh. Its energy is corrected to the usual mesh by the change that r²SCAN shows between the two, which in a metal leaves it uncertain by 5 to 20 meV per atom."], "structure": {"cell": {"a": 7.23, "c": 4.117}, "sites": [["Nd", "4g", 0.1819, 0.6819, 0], ["B", "4e", 0, 0, 0.2059], ["B", "4h", 0.4117, 0.9117, 0.5], ["B", "8j", 0.0391, 0.1734, 0.5]], "relaxed_in": "r²SCANh", "starting_structure": "a measured one from the Crystallography Open Database", "before_relaxation": {"space_group": "P4/mbm", "cell": {"a": 7.178, "c": 4.1}, "sites": [["Nd", "4g", 0.1831, 0.6831, 0], ["B", "4e", 0, 0, 0.2053], ["B", "4h", 0.4114, 0.9114, 0.5], ["B", "8j", 0.0392, 0.1749, 0.5]]}}, "values": {"volume_Å3_per_atom": 10.76, "density_g_per_cm3": 5.79, "formation_energy_eV_per_atom": -0.644, "band_gap_eV": 0.0, "magnetic_order_without_4f_moments": "none"}, "measured": ["Measured at an unlisted temperature: a = 7.178 Å and c = 4.100 Å (Journal of Alloys and Compounds 316, 4, 2001; COD 1511491). The relaxed volume is 1.9% larger. In the measured cell, the relaxed fractional coordinates put every atom within 0.02 Å of its measured place."], "notes_on_the_results": {"notes": ["Relaxed NdB₄: space group P4/mbm, 20 atoms in the primitive cell, 10.76 Å³ per atom, 5.79 g/cm³", "Neighbours: Nd has 18 B at 2.78 to 3.12 Å and 5 Nd (1 at 3.72 and 4 at 3.75 Å). B1 has 5 B (1 at 1.70 and 4 at 1.77 Å) and 4 Nd at 2.78 Å. B2 has 3 B (2 at 1.76 and 1 at 1.81 Å) and 6 Nd (4 at 2.92 and 2 at 3.12 Å). B3 has 5 B (1 at 1.76, 2 at 1.77 and 2 at 1.82 Å) and 4 Nd (2 at 2.81 and 2 at 2.88 Å).", "Formation energy: −0.644 eV per atom, from double hcp Nd (space group P6_3/mmc) and α-rhombohedral B (space group R-3m).", "Magnetism: no moments. Nd's 4f moment is left out, since its 4f electrons are held in the core.", "r²SCAN had relaxed the crystal to 10.80 Å³ per atom.", "Band gap (r²SCANh): none, so it is a metal."]}, "run_times": {"this_calculation": ["The learned potential PET-OMat, first guess at the structure, which DFT may not use (20 atoms): 8 s on 4 vCPUs (AMD EPYC).", "Our DFT code, r²SCAN single point, 4 runs (20 atoms): from 5 s (54 k-points) to 12 s (160 k-points, spin-polarised, light settings) on 4 vCPUs (AMD EPYC), summing to 37 s.", "Our DFT code, r²SCAN single point, 2 runs (20 atoms, 400 k-points): 6 to 9 s each on 16 vCPUs (AMD EPYC).", "Our DFT code, r²SCAN relaxation (20 atoms, 180 k-points, 6 steps): 8 s on 16 vCPUs (AMD EPYC).", "Our DFT code, r²SCANh relaxation (20 atoms, 54 k-points, 6 steps): 4.3 min on 16 vCPUs (AMD EPYC).", "Together these used 79 vCPU-minutes."]}}